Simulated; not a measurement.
{"formula": "CaSnF6", "space_group": "R-3", "property": "Bader charges", "method": {"name": "r²SCAN, with Bader's analysis of the density", "program": "our DFT code", "known_error": "In our tests on over 100 crystals, our DFT code's and VASP's mean charges of an element differed by 0.01 e in the median, and by about 0.3 e at most, in perchlorates, where our DFT code's match a calculation with all the electrons."}, "notes": ["A Bader charge is not an oxidation state: in a salt it's usually smaller, and in an alloy it also counts how the atoms share the space.", "Our own script averages the atoms' charges, and gives any maximum of the density on a bond between two like atoms of a non-metal or metalloid to those atoms.", "The values leave out spin–orbit coupling.", "The remaining notes are on the crystal's structure and ground state.", "The gap of a halide in r²SCAN is typically 25 to 35% too narrow, by our tests."], "structure": {"cell": {"a": 5.669, "c": 14.714}, "sites": [["Ca", "3a", 0, 0, 0], ["Sn", "3b", 0, 0, 0.5], ["F", "18f", 0.0238, 0.4202, 0.2442]], "relaxed_in": "r²SCAN", "starting_structure": "a calculated one from the Materials Project"}, "values": {"mean_charges_e": {"Ca": 1.73, "Sn": 2.87, "F": -0.77}, "mean_basin_volumes_Å3": {"Ca": 12.0, "Sn": 9.2, "F": 17.5}}, "ground_state": {"method": "r²SCAN", "program": "our DFT code", "energy_above_hull_meV_per_atom": 0, "magnetic_order": "none"}, "notes_on_the_results": {"notes": ["The basins leave out 7% of the cell, where the density is under 0.001 electrons per bohr³."]}, "run_times": {"this_property": ["Our DFT code, r²SCAN single point with Bader charges (8 atoms, 7×7×7 k-mesh): 7 s on 4 vCPUs (AMD EPYC)."]}}